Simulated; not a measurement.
{"formula": "Pd2HfAl", "space_group": "Fm-3m", "property": "relaxed structure and ground state", "method": {"name": "r²SCAN+D4", "program": "dft", "in_general": "The crystal is relaxed with density functional theory in a plane-wave PAW code, using r²SCAN+D4, with spin. That is r²SCAN, a meta-GGA functional, with the D4 correction for dispersion forces. DFT starts from a learned potential's guess (PET-MAD or PET-OMat) where that lies near the starting structure, and from the starting structure too where the guess goes far. A few collinear magnetic orders are tried wherever a moment survives, and the relaxation keeps the starting symmetry unless such an order lowers it. All this is at 0 K, for perfectly ordered crystals, without zero-point energy, spin–orbit coupling or a Hubbard U. D4 adds an attraction between pairs of atoms, whose strength goes by their elements, their numbers of neighbours and their estimated charges, and a term for triples. For many elements the pairs' strength can change abruptly with the number of neighbours, which put steps of up to 40 meV per atom in the energies of their measured crystals as we scaled the cells. Such steps turned up with Be, Na, Mg, K, Ca, Cr, Mn, Fe, Co, Ni, Rb, Sr, Tc, Ru, Pd, In, Sn, Cs, Ba, Eu, Re, Os, Tl and Pb, though seldom with some of them. Smaller ones, of up to about 7 meV per atom, also turned up with some of the other elements, most often Mo and W."}, "notes": ["The dispersion term of r²SCAN+D4 can change abruptly with an atom's number of neighbours. As we scaled measured crystals' cells, this put steps of up to 23 meV per atom in the energies of some with Pd. We didn't check this crystal or its elements' references for such a step. One could make its cell and energy wrong."], "structure": {"cell": {"a": 6.372}, "sites": [["Pd", "8c", 0.25, 0.25, 0.25], ["Hf", "4a", 0, 0, 0], ["Al", "4b", 0.5, 0.5, 0.5]], "relaxed_in": "r²SCAN+D4", "starting_structure": "a calculated one from the Materials Project", "before_relaxation": {"space_group": "Fm-3m", "cell": {"a": 6.379}, "sites": [["Pd", "8c", 0.25, 0.25, 0.25], ["Hf", "4a", 0, 0, 0], ["Al", "4b", 0.5, 0.5, 0.5]]}}, "values": {"volume_Å3_per_atom": 16.17, "density_g_per_cm3": 10.74, "formation_energy_eV_per_atom": -0.832, "band_gap_eV": 0.0, "magnetic_order": "none"}, "notes_on_the_results": {"notes": ["Relaxed Pd₂HfAl: space group Fm-3m, 4 atoms in the primitive cell, 16.17 Å³ per atom, 10.74 g/cm³", "Neighbours: Pd has 4 Hf at 2.76 Å, 4 Al at 2.76 Å and 6 Pd at 3.19 Å. Hf has 8 Pd at 2.76 Å and 6 Al at 3.19 Å. Al has 8 Pd at 2.76 Å and 6 Hf at 3.19 Å.", "Formation energy: −0.832 eV per atom, from fcc Pd (space group Fm-3m, ferromagnetic in r²SCAN+D4, unlike the real metal; the moments lower it by about 10 meV per atom), hcp Hf (space group P6_3/mmc) and fcc Al (space group Fm-3m).", "Magnetism: no moments. No lower state came from starting with parallel or opposed spins.", "Band gap (r²SCAN+D4): none, so it is a metal. The density of states at the Fermi level, averaged over about 0.1 eV, is 0.54 per eV per atom."]}, "run_times": {"this_calculation": ["r²SCAN+D4 single point, 7 runs: from 4 s (4 atoms, 8×8×8 k-mesh, light settings) to 12 s (8 atoms, 256 k-points, spin-polarised, light settings) on 4 vCPUs (Intel Xeon), summing to 49 s.", "r²SCAN+D4 relaxation, 2 runs (4 atoms): 6 s (8×8×8 k-mesh, 5 steps) and 12 s (15×15×15 k-mesh, 4 steps) on 4 vCPUs (Intel Xeon).", "r²SCAN+D4 single point with band energies (4 atoms, 9×9×9 k-mesh, bands at 132 k-points): 8 s on 4 vCPUs (Intel Xeon).", "Together these used 5.0 vCPU-minutes."]}}